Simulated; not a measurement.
{"formula": "YAlO3", "space_group": "Pnma", "property": "lattice thermal conductivity", "of": {"temperature_K": 600}, "method": {"name": "the phonons' Boltzmann equation with three-phonon, four-phonon and isotope scattering, and wave-like tunnelling between branches, on forces from r²SCAN", "program": "The DFT code, phono3py 4.13 and FourPhonon 1.3, with our own scripts for the force constants", "known_error": "In our test of r²SCAN near 300 K on 44 crystals that are bonded in three dimensions, it lay typically 13% above single crystals' measured values and 50% above polycrystals', and one in ten was off by a factor of 2."}, "notes": ["The crystal is taken as perfectly ordered, and any mixing of its elements on one kind of site, as in a solid solution, would usually lower the conductivity, and greatly if their masses differ widely.", "The conductivity is a mean over directions, for the perfect lattice as it is at 0 K, whether or not that survives to this temperature.", "The force constants were fitted to the forces in 70 randomly displaced supercells, with Born charges found by perturbation theory with r²SCAN.", "The strongest bonds set the cubic forces' share, which says little of a loosely held atom.", "The carriers' medians are weighted by the heat that each mode carries, and that of the free path needn't be the product of the other two. These medians follow whichever modes still carry the heat, so more scattering can raise them.", "Branches are counted from the lowest at each wavevector.", "The phonons' mesh has 315 wavevectors, and a listed mode's share of the heat is that of all its equivalent wavevectors together. The modes nearest Γ also stand for the longer waves that the mesh misses, so their shares, and those of the lowest frequencies, depend on the mesh.", "Tunnelling between branches is in the conductivity, and is left out of the shares of the heat and of the medians. Tunnelling isn't calculated again for any figure in grains, with one isotope or without four-phonon scattering.", "The grains' walls are taken to scatter every phonon.", "Wavevectors q are in the reciprocal axes of the conventional cell.", "The remaining notes are on the crystal's structure and ground state.", "The gap in r²SCAN is typically 20 to 30% too narrow, by our tests."], "structure": {"cell": {"a": 5.326, "b": 7.378, "c": 5.18}, "sites": [["Y", "4c", 0.0528, 0.25, 0.4879], ["Al", "4a", 0, 0, 0], ["O", "4c", 0.4783, 0.25, 0.584], ["O", "8d", 0.2066, 0.5443, 0.7063]], "relaxed_in": "r²SCAN", "starting_structure": "a calculated one from the Materials Project"}, "values": {"conductivity_W_per_m_K": 5.6, "conductivity_by_axis_W_per_m_K": {"a": 5.0, "b": 6.0, "c": 5.8}, "isotopically_pure_conductivity_W_per_m_K": 5.6, "conductivity_in_100_nm_grains_W_per_m_K": 4.3, "lattice_thermal_diffusivity_mm2_per_s": 1.5, "isochoric_heat_capacity_MJ_per_m3_K": 3.72, "heat_carriers": {"median_free_path_nm": 27, "median_speed_km_per_s": 4.2, "median_lifetime_ps": 5.3, "percent_of_heat_capacity_that_carries_half_the_heat": 0.42}, "frequency_below_which_heat_is_carried_cm-1": {"50%": 88, "90%": 422}, "percent_of_heat_by_frequency_cm-1": {"0 to 100": 61, "100 to 200": 19, "200 to 300": 3, "300 to 400": 6, "400 to 500": 4, "500 to 600": 4, "over 600": 2}, "percent_of_heat_by_branch": {"1": 20, "2": 29, "3": 24, "4": 1, "5": 1, "6": 1, "7 to 60": 23}, "modes_that_carry_the_most_heat": [{"branch": 3, "at": "q = (0, 0, 1/9)", "equivalent_wavevectors": 2, "frequency_cm-1": 60, "speed_km_per_s": 8.1, "lifetime_ps": 24, "percent_of_heat": 6.3}, {"branch": 2, "at": "q = (1/7, 0, 0)", "equivalent_wavevectors": 2, "frequency_cm-1": 50, "speed_km_per_s": 5.4, "lifetime_ps": 25, "percent_of_heat": 4.0}, {"branch": 2, "at": "q = (0, 1/5, 0)", "equivalent_wavevectors": 2, "frequency_cm-1": 50, "speed_km_per_s": 5.3, "lifetime_ps": 19, "percent_of_heat": 3.0}, {"branch": 3, "at": "q = (0, 1/5, 1/9)", "equivalent_wavevectors": 4, "frequency_cm-1": 96, "speed_km_per_s": 7.6, "lifetime_ps": 5.8, "percent_of_heat": 3.0}, {"branch": 2, "at": "q = (1/7, 0, 1/9)", "equivalent_wavevectors": 4, "frequency_cm-1": 61, "speed_km_per_s": 5.0, "lifetime_ps": 13, "percent_of_heat": 2.9}, {"branch": 3, "at": "q = (0, 1/5, 0)", "equivalent_wavevectors": 2, "frequency_cm-1": 72, "speed_km_per_s": 7.7, "lifetime_ps": 8.3, "percent_of_heat": 2.8}, {"branch": 2, "at": "q = (1/7, 1/5, 1/9)", "equivalent_wavevectors": 8, "frequency_cm-1": 68, "speed_km_per_s": 4.2, "lifetime_ps": 9.9, "percent_of_heat": 2.8}, {"branch": 2, "at": "q = (0, 0, 1/9)", "equivalent_wavevectors": 2, "frequency_cm-1": 37, "speed_km_per_s": 5.1, "lifetime_ps": 26, "percent_of_heat": 2.7}], "heat_capacity_weighted_anharmonic_linewidth_percent_of_frequency": 3.4, "cubic_forces_at_classical_thermal_displacements_percent_of_harmonic": 16, "four_phonon_percent_of_heat_carrying_phonons_scattering": 7, "tunnelling_percent_of_conductivity": 17}, "ground_state": {"method": "r²SCAN", "program": "dft", "energy_above_hull_meV_per_atom": 0, "magnetic_order": "none"}, "notes_on_the_results": {"notes": ["The conductivity would be 7% higher without four-phonon scattering, and unchanged in the relaxation-time approximation.", "Our own correction for the longest sound waves, which phono3py's mesh samples poorly, gives 15% of the conductivity.", "A separate calculation of its harmonic spectrum, by frozen waves, found no imaginary mode at its own wavevectors."]}, "run_times": {"this_property": ["Drawing of randomly displaced supercells: 3 s on 4 vCPUs (AMD EPYC).", "r²SCAN single point, 70 runs: from 5 s (60 atoms, 2×2×2 k-mesh) to 36 s (100 atoms, 2×2×2 k-mesh) on 16 vCPUs, summing to 24 min.", "r²SCAN single point, 4 runs (60 atoms, 6 k-points): 24 to 30 s each on 4 vCPUs (AMD EPYC), summing to 1.8 min.", "r²SCAN DFPT permittivity and Born charges with their ground state (20 atoms, 54 k-points): 74 s on 16 vCPUs (Intel Xeon).", "phono3py and FourPhonon, phonon Boltzmann transport with three-phonon scattering and randomly sampled four-phonon processes, after a fit of force constants to given forces (20 atoms, 315 three-phonon q-points): 3.4 min on 16 vCPUs (AMD EPYC).", "Together these used 7.7 vCPU-hours."]}}